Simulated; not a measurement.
{"title": "Ti dissolved in Nb", "series": ["Guests in Nb, on the host's site", "Ti in elemental metals, on the host's site"], "method": "Plane-wave PAW DFT in our DFT code, in a neutral periodic cell of the ideal crystal, of fixed size, at 0 K, with no zero-point energy or spin–orbit coupling. The learned potential PET-OMat-S 1.0 proposed starting structures, and gives none of the values. r²SCAN relaxed them with quicker settings: a 2×2×2 k-mesh, a smearing of 0.2 eV, coarser grids, larger cores for a host's late metals, and plane waves that fade out around 390 eV. r²SCAN's energies are single points at those structures, on a 5×5×5 mesh (interpolated from a coarser one) with that cutoff at 390 eV and a search for lower electronic and magnetic states, and are extrapolated from a smearing of 0.1 eV to none. PBEsol, RPBE and optB86b-vdW gave single points on the coarse mesh, with spin only where r²SCAN has moments and with those structures stretched to each one's own lattice, and take r²SCAN's correction for the mesh.", "definitions": "A solution energy is that of putting one guest atom in the crystal, and is positive where that costs energy. The guest comes from hexagonal close-packed Ti. A removed host atom joins the host. A relaxation volume is by how much the defect would swell a free crystal, from the cell's pressure. The strain energy is roughly what that swelling would take off the solution energy, and hasn't been taken off. A route's highest saddle includes the making of any vacancy, and so is its activation energy in equilibrium, along its easiest direction. Routes and sites that aren't listed aren't compared, and may be lower.", "known_errors": "These solution energies haven't been checked against measurements. In metals, solutes' activation energies by vacancies were on average 6% off the measured ones, and their differences 74%. That misses our mark for the differences. In tests, a final mesh 1.6 times as dense moved 9 solution energies by 0.03 eV on average (0.9% of their size, and 0.06 eV at most). Cells of twice the size moved 15 solution energies by 0.05 eV on average (1.4% of their size, and 0.19 eV at most). VASP in our DFT code's place moved 9 solution energies by 0.01 eV on average (0.3% of their size, and 0.03 eV at most).", "host": {"name": "Nb", "structure": "body-centred cubic", "space_group": "Im-3m (229)", "r²SCAN lattice constants, Å": [3.304, 3.304, 3.304], "r²SCAN bulk modulus, GPa": 175, "supercell": "108 sites, at least 14.02 Å from their images"}, "sites": {"on the Nb site": {"solution energy, eV": {"r²SCAN": 0.09, "PBEsol": 0.07, "RPBE": 0.09, "optB86b-vdW": 0.07}, "agreement": "r²SCAN, PBEsol, RPBE and optB86b-vdW put it from 0.07 to 0.09 eV, a spread of 22% of r²SCAN's value.", "in r²SCAN": {"guest's nearest atoms' distances, Å": {"Nb": [2.87, 2.87, 2.87, 2.87, 2.87, 2.87, 2.87, 2.87, 3.26, 3.26, 3.26, 3.26, 3.26, 3.27]}, "guest's Bader charge, e": 0.93, "guest's Bader volume, Å³": 12.1, "guest's moment, μB": 0.0, "relaxation volume, Å³": -1.0, "those distances in the perfect crystal, Å": {"Nb": [2.86, 2.86, 2.86, 2.86, 2.86, 2.86, 2.86, 2.86, 3.3, 3.3, 3.3, 3.3, 3.3, 3.3]}, "guest's distance from the site, Å": 0.0, "largest move of a host atom, Å": 0.04, "strain energy of the fixed cell, eV": 0.0, "atoms around the guest (x y z from it, Å)": "Nb -1.66 -1.66 1.66; Nb 1.66 1.66 1.66; Nb 1.66 1.66 -1.66; Nb -1.66 1.66 1.66; Nb -1.66 1.66 -1.66; Nb -1.66 -1.66 -1.66; Nb 1.66 -1.66 1.66; Nb 1.66 -1.66 -1.66; Nb 0.00 -3.26 0.00; Nb -3.26 0.00 0.00; Nb 3.26 0.00 0.00; Nb 0.00 3.26 0.00; Nb 0.00 0.00 3.26; Nb 0.00 0.00 -3.27"}}}, "compared": {"each route's highest saddle over the guest on its lowest site, eV": {"by vacancies": {"r²SCAN": 3.23, "PBEsol": 3.31, "RPBE": 3.04, "optB86b-vdW": 3.24}}}, "run_times": ["r²SCAN relaxation of the perfect supercell, in our DFT code (108 atoms): 98 s on 16 vCPUs (AMD EPYC).", "r²SCAN single points at the full cutoff, on the fine mesh with a search for lower electronic states, and on the coarse mesh, in our DFT code, 2 runs (108 atoms): 810 to 2,142 s each on 16 vCPUs (AMD EPYC, Intel Xeon).", "single points in PBEsol, RPBE, optB86b-vdW, in our DFT code, 2 runs (108 atoms): 197 to 430 s each on 8 vCPUs (AMD EPYC).", "relaxations of a reference crystal or molecule in each functional, in our DFT code, 4 runs (1 to 2 atoms): 5 to 12 s each on 8 vCPUs (AMD EPYC).", "a search for single sites' forms with the learned potential PET-OMat-S 1.0, which only proposes structures (108 atoms): 48 s on 4 vCPUs (Intel Xeon).", "r²SCAN relaxations of one site, in our DFT code (108 atoms): 225 s on 8 vCPUs (AMD EPYC)."]}